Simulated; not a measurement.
{"formula": "Mn(OH)Br", "space_group": "C2/m", "property": "magnetic ordering temperature, exchange couplings and magnons", "method": {"name": "r²SCAN+U+rVV10 (U = 1.7 eV on Mn) fit to collinear orders' energies, with a classical Monte Carlo", "program": "The DFT code and UppASD 6.0.2", "known_error": "On oxides and fluorides with a U it was mostly too low, and came within a quarter of the measured ordering temperature for 7 of 9 in our first test but only 1 of 11 in a second, where it gave 0.1 to 2 times the measured one, and it was far too high for a ferromagnetic iodide."}, "notes": ["These values belong to the calculated collinear order, which may well not be the real one, and another order would have others.", "The couplings are from the energies of collinear orders, with the relaxed crystal held. 28 runs were made, in cells of up to 32 atoms. The k-meshes have 24 to 80 points.", "The model leaves out anisotropy, which can hold a collinear order against a small gain.", "The Curie–Weiss temperature is much rougher than an ordering temperature, and can have the wrong sign where couplings compete.", "A coupling's neighbours are the number of such pairs that an atom of its first site has, on average.", "With the same couplings, quantum spins S would have mean-field and Curie–Weiss temperatures (S + 1)/S times as large as these classical ones.", "With a U the couplings and magnons may still be too strong. Classical spins order too low, which can hide that in the temperature.", "The remaining notes are on the crystal's structure and ground state.", "In our tests on oxides of divalent Mn or Ni, the gap in r²SCAN with a U was mostly too narrow, by up to 1.8 eV.", "r²SCAN+U+rVV10 can choose the wrong magnetic order, or give one to a crystal that really has none."], "caution": "Some of these results are doubtful; see the notes after them.", "structure": {"cell": {"a": 11.917, "b": 3.613, "c": 6.136, "beta": 110.28}, "sites": [["Mn", "4i", 0.2371, 0, 0.2727], ["O", "4i", 0.3355, 0, 0.643], ["H", "4i", 0.4219, 0, 0.6913], ["Br", "4i", 0.1057, 0, 0.8178]], "relaxed_in": "r²SCAN+U+rVV10 (U = 1.7 eV on Mn)", "starting_structure": "a calculated one, made by putting other elements into a structure from the Materials Project or the Crystallography Open Database and relaxing it with the learned potential PET-OMat"}, "values": {"neel_temperature_K": null, "mean_field_temperature_K": null, "curie_weiss_temperature_K": -9.5, "model_keeps_the_order": false, "magnon_bandwidth_meV": null, "mean_spins_with_what_they_induce_μB": {"Mn": 5.0}, "chief_couplings": [{"pair": "Mn–Mn", "distance_Å": 3.25, "neighbours": 2, "spins": "half opposed", "J_meV": 1.18}, {"pair": "Mn–Mn", "distance_Å": 3.61, "neighbours": 2, "spins": "opposed", "J_meV": -1.7}, {"pair": "Mn–Mn", "distance_Å": 3.91, "neighbours": 2, "spins": "half opposed", "J_meV": 0.36}, {"pair": "Mn–Mn", "distance_Å": 5.48, "neighbours": 1, "spins": "opposed", "J_meV": -0.14}, {"pair": "Mn–Mn", "distance_Å": 6.23, "neighbours": 4, "spins": "half opposed", "J_meV": -0.13}, {"pair": "Mn–Mn", "distance_Å": 6.56, "neighbours": 2, "spins": "parallel", "J_meV": -0.18}, {"pair": "Mn–Mn", "distance_Å": 6.93, "neighbours": 2, "spins": "opposed", "J_meV": -0.09}, {"pair": "Mn–Mn", "distance_Å": 7.12, "neighbours": 1, "spins": "opposed", "J_meV": -0.22}, {"pair": "Mn–Mn", "distance_Å": 7.12, "neighbours": 4, "spins": "opposed", "J_meV": -0.12}, {"pair": "Mn–Mn", "distance_Å": 7.23, "neighbours": 2, "spins": "parallel", "J_meV": -0.13}]}, "ground_state": {"method": "r²SCAN+U+rVV10", "program": "dft", "energy_above_hull_meV_per_atom": 0, "magnetic_order": "antiferromagnetic"}, "notes_on_the_results": {"notes": ["They are fitted to E = −Σ J e·e over pairs of unit vectors, so a positive J favours parallel spins. There are 15 couplings, out to 7.2 Å, which take in those of longer bonds. Of the couplings, 5 are too small to tell from none, and taken as none. The fit misses the energies by 0.07 meV per spin, where those energies span 5.7 meV per spin. So large a misfit could hide weak couplings that matter, so the results are rough.", "All of one atom's couplings add up to: Mn +3.76 meV. In such a sum each counts as positive where it favours this order. In the model, parallel spins lie 3.1 meV per spin above this order, with the structure held.", "Cooled in UppASD, the model ends in a spiral or canted state, 0.16 meV per spin below this order. That gain is 7.9% of the cooled state's energy. In that state the Mn–Mn pairs at 3.25 Å that are opposed in this order have a mean cosine of +0.35, and the Mn–Mn pairs at 3.61 Å that are opposed in this order have a mean cosine of −0.75.", "In a classical Monte Carlo (UppASD) the cooled state orders at 5.1 K, against 16 K in mean field. Since that state isn't the collinear order that was calculated, neither of its temperatures is given as a value. In one direction its order has next to no stiffness, since its layers or chains are hardly coupled or since couplings cancel, and a lone layer or chain of such spins never quite orders. So the Monte Carlo's figure is only an estimate: the temperature at which the order spreads across the finite sample that was simulated, or across one of its layers. Whether and where the real crystal orders would depend on its anisotropy and on quantum fluctuations, which are left out."]}, "run_times": {"this_property": ["r²SCAN+U+rVV10 single point, 20 runs (spin-polarised): from 3 s (16 atoms, 48 k-points) to 19 s (32 atoms, 24 k-points) on 16 vCPUs, summing to 3.2 min.", "r²SCAN+U+rVV10 single point, 8 runs (spin-polarised): from 12 s to 23 s (both of those: 16 atoms, 40 k-points) on 4 vCPUs (Intel Xeon), summing to 2.1 min.", "UppASD, classical Heisenberg Monte Carlo temperature scan with the model's ground state (4 spins and 44 couplings per cell, supercells of some thousands of spins): 24 s on 16 vCPUs (Intel Xeon).", "Together these used 66 vCPU-minutes."]}}